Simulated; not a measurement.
{"formula": "Ca3FeRhO6", "space_group": "R-3c", "property": "shifts of the vibrations at Γ with pressure", "method": {"name": "harmonic modes at Γ, from force constants by displacements in r²SCAN+U, in cells with 2% less and more volume, with the shape and atoms relaxed, in the same magnetic order", "program": "The DFT code, with our own scripts for the modes and their slopes", "known_error": "We haven't tested a magnet's slopes against measurement, but in 14 insulators without moments, half of 62 measured slopes, all under 10 cm⁻¹ per GPa, were met within 0.4."}, "notes": ["A Grüneisen parameter is −d ln ν/d ln V, and a slope is that times the frequency over the bulk modulus, both at zero pressure and 0 K.", "In our tests, two codes' Grüneisen parameters differed by up to 0.15 for lines above 170 cm⁻¹, and mostly by up to 0.4 for those from 90 to 150, and none under 90 was compared. For a line near 90 cm⁻¹ that pressure softens fast, they were −5.9 and −4.4.", "Polar modes are taken at their transverse frequencies.", "The magnetic order lowers the symmetry, and so splits some lines. Their means are given.", "The remaining notes are on the crystal's structure and ground state.", "In our tests on oxides, the gap in r²SCAN with a U missed measured ones by 0.5 eV on average, and was about as often too wide as too narrow.", "r²SCAN+U can choose the wrong magnetic order, or give one to a crystal that really has none."], "structure": {"cell": {"a": 9.144, "c": 10.783}, "sites": [["Ca", "18e", 0.3691, 0, 0.25], ["Fe", "6a", 0, 0, 0.25], ["Rh", "6b", 0, 0, 0], ["O", "36f", 0.0204, 0.1785, 0.3792]], "relaxed_in": "r²SCAN+U (U = 2.5 eV on Fe)", "starting_structure": "a measured one from the Crystallography Open Database"}, "values": {"highest_mode_slope_cm-1_per_GPa": 4.6, "highest_mode_gruneisen_parameter": 0.95, "least_gruneisen_parameter_of_modes_from_50_cm-1": 0.85, "modes": [{"frequency_cm-1": 144, "symmetry": "A2g", "allowed_in": "neither Raman nor infrared", "gruneisen_parameter": 3.0, "slope_cm-1_per_GPa": 3.2, "kinetic_energy_and_motion": "Ca 72%, Fe 16%"}, {"frequency_cm-1": 146, "symmetry": "Eg", "allowed_in": "Raman", "gruneisen_parameter": 1.9, "slope_cm-1_per_GPa": 2.1, "kinetic_energy_and_motion": "Ca 39%, Fe 38%, O 23%"}, {"frequency_cm-1": 152, "symmetry": "Eu", "allowed_in": "infrared", "gruneisen_parameter": 1.5, "slope_cm-1_per_GPa": 1.6, "kinetic_energy_and_motion": "Rh 53%, O 24%, Ca 22%"}, {"frequency_cm-1": 159, "symmetry": "A2u", "allowed_in": "infrared", "gruneisen_parameter": 3.3, "slope_cm-1_per_GPa": 3.8, "kinetic_energy_and_motion": "Ca 71%, Fe 18%"}, {"frequency_cm-1": 172, "symmetry": "Eg", "allowed_in": "Raman", "gruneisen_parameter": 2.01, "slope_cm-1_per_GPa": 2.5, "kinetic_energy_and_motion": "Ca 68%, O 18%"}, {"frequency_cm-1": 175, "symmetry": "Eu", "allowed_in": "infrared", "gruneisen_parameter": 1.64, "slope_cm-1_per_GPa": 2.1, "kinetic_energy_and_motion": "Ca 73%, Rh 16%"}, {"frequency_cm-1": 176, "symmetry": "A2u", "allowed_in": "infrared", "gruneisen_parameter": 2.59, "slope_cm-1_per_GPa": 3.4, "kinetic_energy_and_motion": "Ca 86%"}, {"frequency_cm-1": 189, "symmetry": "A1g", "allowed_in": "Raman", "gruneisen_parameter": 1.96, "slope_cm-1_per_GPa": 2.7, "kinetic_energy_and_motion": "Ca 98%"}, {"frequency_cm-1": 196, "symmetry": "A2g", "allowed_in": "neither Raman nor infrared", "gruneisen_parameter": 3.57, "slope_cm-1_per_GPa": 5.2, "kinetic_energy_and_motion": "O 80%, Ca 19%"}, {"frequency_cm-1": 198, "symmetry": "Eg", "allowed_in": "Raman", "gruneisen_parameter": 3.83, "slope_cm-1_per_GPa": 5.6, "kinetic_energy_and_motion": "Ca 67%, O 29%"}, {"frequency_cm-1": 215, "symmetry": "A1g", "allowed_in": "Raman", "gruneisen_parameter": 3.56, "slope_cm-1_per_GPa": 5.6, "kinetic_energy_and_motion": "O 99%"}, {"frequency_cm-1": 215, "symmetry": "Eu", "allowed_in": "infrared", "gruneisen_parameter": 1.62, "slope_cm-1_per_GPa": 2.6, "kinetic_energy_and_motion": "Rh 32%, Ca 31%, Fe 30%"}, {"frequency_cm-1": 219, "symmetry": "A2g", "allowed_in": "neither Raman nor infrared", "gruneisen_parameter": 1.6, "slope_cm-1_per_GPa": 2.6, "kinetic_energy_and_motion": "Ca 63%, Fe 27%"}, {"frequency_cm-1": 221, "symmetry": "Eu", "allowed_in": "infrared", "gruneisen_parameter": 3.46, "slope_cm-1_per_GPa": 5.6, "kinetic_energy_and_motion": "Ca 67%, O 22%"}, {"frequency_cm-1": 222, "symmetry": "A1u", "allowed_in": "neither Raman nor infrared", "gruneisen_parameter": 1.43, "slope_cm-1_per_GPa": 2.3, "kinetic_energy_and_motion": "Rh 44%, Ca 30%, O 27%"}, {"frequency_cm-1": 227, "symmetry": "A2u", "allowed_in": "infrared", "gruneisen_parameter": 2.47, "slope_cm-1_per_GPa": 4.1, "kinetic_energy_and_motion": "O 97%"}, {"frequency_cm-1": 250, "symmetry": "Eu", "allowed_in": "infrared", "gruneisen_parameter": 1.74, "slope_cm-1_per_GPa": 3.2, "kinetic_energy_and_motion": "Ca 48%, Fe 34%"}, {"frequency_cm-1": 253, "symmetry": "Eg", "allowed_in": "Raman", "gruneisen_parameter": 1.75, "slope_cm-1_per_GPa": 3.3, "kinetic_energy_and_motion": "O 57%, Ca 43%"}, {"frequency_cm-1": 255, "symmetry": "Eg", "allowed_in": "Raman", "gruneisen_parameter": 2.15, "slope_cm-1_per_GPa": 4.0, "kinetic_energy_and_motion": "O 52%, Ca 39%; stretches Fe–O"}, {"frequency_cm-1": 257, "symmetry": "A2g", "allowed_in": "neither Raman nor infrared", "gruneisen_parameter": 1.53, "slope_cm-1_per_GPa": 2.9, "kinetic_energy_and_motion": "O 49%, Ca 33%, Fe 18%"}, {"frequency_cm-1": 274, "symmetry": "A1u", "allowed_in": "neither Raman nor infrared", "gruneisen_parameter": 2.17, "slope_cm-1_per_GPa": 4.4, "kinetic_energy_and_motion": "Rh 36%, O 34%, Ca 30%"}, {"frequency_cm-1": 280, "symmetry": "A2u", "allowed_in": "infrared", "gruneisen_parameter": 1.3, "slope_cm-1_per_GPa": 2.7, "kinetic_energy_and_motion": "Fe 62%, O 15%"}, {"frequency_cm-1": 291, "symmetry": "A1u", "allowed_in": "neither Raman nor infrared", "gruneisen_parameter": 0.9, "slope_cm-1_per_GPa": 1.9, "kinetic_energy_and_motion": "O 60%, Ca 39%"}, {"frequency_cm-1": 310, "symmetry": "Eu", "allowed_in": "infrared", "gruneisen_parameter": 1.11, "slope_cm-1_per_GPa": 2.5, "kinetic_energy_and_motion": "O 73%, Ca 21%"}, {"frequency_cm-1": 310, "symmetry": "Eg", "allowed_in": "Raman", "gruneisen_parameter": 1.14, "slope_cm-1_per_GPa": 2.6, "kinetic_energy_and_motion": "O 69%, Fe 16%"}, {"frequency_cm-1": 343, "symmetry": "Eu", "allowed_in": "infrared", "gruneisen_parameter": 1.16, "slope_cm-1_per_GPa": 2.9, "kinetic_energy_and_motion": "O 87%"}, {"frequency_cm-1": 372, "symmetry": "Eg", "allowed_in": "Raman", "gruneisen_parameter": 1.16, "slope_cm-1_per_GPa": 3.2, "kinetic_energy_and_motion": "O 56%, Ca 27%, Fe 18%"}, {"frequency_cm-1": 380, "symmetry": "Eu", "allowed_in": "infrared", "gruneisen_parameter": 1.06, "slope_cm-1_per_GPa": 3.0, "kinetic_energy_and_motion": "O 82%"}, {"frequency_cm-1": 382, "symmetry": "A2u", "allowed_in": "infrared", "gruneisen_parameter": 0.92, "slope_cm-1_per_GPa": 2.6, "kinetic_energy_and_motion": "O 76%, Rh 22%; stretches Fe–O"}, {"frequency_cm-1": 384, "symmetry": "Eg", "allowed_in": "Raman", "gruneisen_parameter": 0.95, "slope_cm-1_per_GPa": 2.7, "kinetic_energy_and_motion": "O 98%"}, {"frequency_cm-1": 389, "symmetry": "A2g", "allowed_in": "neither Raman nor infrared", "gruneisen_parameter": 1.2, "slope_cm-1_per_GPa": 3.4, "kinetic_energy_and_motion": "O 52%, Fe 36%; stretches Fe–O"}, {"frequency_cm-1": 398, "symmetry": "Eu", "allowed_in": "infrared", "gruneisen_parameter": 1.0, "slope_cm-1_per_GPa": 2.9, "kinetic_energy_and_motion": "O 93%"}, {"frequency_cm-1": 468, "symmetry": "A1g", "allowed_in": "Raman", "gruneisen_parameter": 0.95, "slope_cm-1_per_GPa": 3.3, "kinetic_energy_and_motion": "O 100%; stretches Fe–O"}, {"frequency_cm-1": 507, "symmetry": "A1u", "allowed_in": "neither Raman nor infrared", "gruneisen_parameter": 0.85, "slope_cm-1_per_GPa": 3.2, "kinetic_energy_and_motion": "O 92%; stretches Fe–O"}, {"frequency_cm-1": 546, "symmetry": "A2u", "allowed_in": "infrared", "gruneisen_parameter": 1.32, "slope_cm-1_per_GPa": 5.3, "kinetic_energy_and_motion": "O 76%, Rh 21%; stretches Rh–O"}, {"frequency_cm-1": 553, "symmetry": "Eu", "allowed_in": "infrared", "gruneisen_parameter": 1.22, "slope_cm-1_per_GPa": 5.0, "kinetic_energy_and_motion": "O 81%, Rh 19%; stretches Rh–O"}, {"frequency_cm-1": 590, "symmetry": "A1u", "allowed_in": "neither Raman nor infrared", "gruneisen_parameter": 1.13, "slope_cm-1_per_GPa": 4.9, "kinetic_energy_and_motion": "O 87%; stretches Rh–O"}, {"frequency_cm-1": 598, "symmetry": "Eu", "allowed_in": "infrared", "gruneisen_parameter": 1.1, "slope_cm-1_per_GPa": 4.8, "kinetic_energy_and_motion": "O 84%; stretches Rh–O"}, {"frequency_cm-1": 599, "symmetry": "Eg", "allowed_in": "Raman", "gruneisen_parameter": 1.16, "slope_cm-1_per_GPa": 5.1, "kinetic_energy_and_motion": "O 100%; stretches Rh–O"}, {"frequency_cm-1": 629, "symmetry": "Eg", "allowed_in": "Raman", "gruneisen_parameter": 1.04, "slope_cm-1_per_GPa": 4.8, "kinetic_energy_and_motion": "O 99%; stretches Rh–O"}, {"frequency_cm-1": 630, "symmetry": "A2g", "allowed_in": "neither Raman nor infrared", "gruneisen_parameter": 0.99, "slope_cm-1_per_GPa": 4.6, "kinetic_energy_and_motion": "O 99%; stretches Rh–O"}, {"frequency_cm-1": 660, "symmetry": "A1g", "allowed_in": "Raman", "gruneisen_parameter": 0.95, "slope_cm-1_per_GPa": 4.6, "kinetic_energy_and_motion": "O 99%; stretches Rh–O"}], "bulk_modulus_GPa": 136, "percent_change_of_axes_for_1_percent_of_volume": {"a": 0.36, "c": 0.28}}, "ground_state": {"method": "r²SCAN+U", "program": "dft", "energy_above_hull_meV_per_atom": 10, "magnetic_order": "antiferromagnetic"}, "notes_on_the_results": {"notes": ["A separate calculation of its harmonic spectrum, by frozen waves, found no imaginary mode at its own wavevectors."]}, "run_times": {"this_property": ["r²SCAN+U relaxation in a fixed cell, 7 runs (44 atoms, 72 k-points, spin-polarised): from 50 s (1 step) to 1.8 min (5 steps) on 16 vCPUs (AMD EPYC), summing to 9.5 min.", "r²SCAN+U finite-difference Γ-point phonons with their ground state, 3 runs (44 atoms, 36 k-points, spin-polarised): 38 to 49 min each on 16 vCPUs, summing to 2.2 h.", "Together these used 38 vCPU-hours."]}}